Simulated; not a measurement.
{"formula": "Zr2Ag3Al2", "space_group": "Cmmm", "property": "plasma frequency and Fermi velocity", "method": {"name": "r²SCAN", "program": "The DFT code and BoltzTraP2 26.3.1", "known_error": "In our tests on 28 metals, its plasma frequencies missed the measured ones by 13% in the median and were mostly too high, most of all in the magnets Fe and FeSn, at 1.7 and 2.6 times the measured."}, "notes": ["BoltzTraP2 interpolated the bands from 704 irreducible k-points. The sums over the Fermi surface are at 300 K, without spin–orbit coupling. The plasma frequency is Drude's, unscreened. All electrons are taken to have one mean free path λ, which isn't calculated. Correlations that make electrons heavier are left out."], "structure": {"cell": {"a": 4.32, "b": 19.256, "c": 3.101}, "sites": [["Zr", "4i", 0, 0.1573, 0], ["Ag", "2a", 0, 0, 0], ["Ag", "4j", 0, 0.4278, 0.5], ["Al", "4j", 0, 0.2866, 0.5]], "relaxed_in": "r²SCAN", "starting_structure": "a calculated one from the Alexandria database"}, "values": {"plasma_frequency_eV": 3.6, "rms_fermi_velocity_1e5_m_per_s": 4.63, "resistivity_times_mean_free_path_1e-16_ohm_m2": 19.0, "lowest_plasma_frequency_eV": 2.56, "highest_plasma_frequency_eV": 4.14, "resistivity_times_mean_free_path_along_best_axis_1e-16_ohm_m2": 14.5, "resistivity_times_mean_free_path_along_worst_axis_1e-16_ohm_m2": 34.1}, "ground_state": {"method": "r²SCAN", "program": "dft", "energy_above_hull_meV_per_atom": 103, "magnetic_order": "none"}, "notes_on_the_results": {"notes": ["The plasma frequency is 4.14 eV along a, 3.89 along c and 2.56 along b, with a root mean square of 3.60. On their own k-mesh, these sums have 0.43 states per eV and atom at the Fermi level.", "The resistivity times λ is 14.5 × 10⁻¹⁶ Ω m² along a, 16.6 along c and 34.1 along b, with a harmonic mean of 19.0."]}, "run_times": {"this_property": ["r²SCAN single point with band energies (7 atoms, 320 k-points, bands at 113 k-points): 19 s on 4 vCPUs (AMD EPYC).", "r²SCAN single point with band energies, 4 runs (7 atoms, 320 k-points): from 8 s (bands at 288 k-points) to 11 s (bands at 704 k-points) on 16 vCPUs (AMD EPYC), summing to 39 s.", "BoltzTraP2, band interpolation and Boltzmann transport, 3 runs (7 atoms, 5 bands): from 4 s (113 irreducible k-points) to 6 s (704 irreducible k-points) on 4 vCPUs (AMD EPYC), summing to 15 s.", "Together these used 13 vCPU-minutes."]}}